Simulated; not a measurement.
{"formula": "SrCu4P2", "space_group": "R-3m", "property": "band gap", "method": {"name": "HSE06, without phonons or spin–orbit coupling", "program": "dft", "known_error": "In our tests HSE06 closed several narrow gaps, of up to 0.3 eV, and an optical one of 0.75 eV. A zero can also be false where the real crystal has a lower symmetry."}, "caution": "The crystal's structure or ground state is in some doubt; see the notes after the results.", "values": {"band_gap_eV": 0.0}, "structure": {"cell": {"a": 4.034, "c": 23.288}, "sites": [["Sr", "3a", 0, 0, 0], ["Cu", "6c", 0, 0, 0.1448], ["Cu", "6c", 0, 0, 0.4352], ["P", "6c", 0, 0, 0.245]], "relaxed_in": "r²SCAN", "starting_structure": "a calculated one, made by putting other elements into a structure from the Materials Project or the Crystallography Open Database and relaxing it with the learned potential PET-OMat"}, "ground_state": {"method": "r²SCAN", "program": "dft", "energy_above_hull_meV_per_atom": 12, "band_gap_eV": 0.0, "magnetic_order": "none"}, "notes_on_the_results": {"notes": ["The remaining notes are on the crystal's structure and ground state.", "Learned potentials relaxed some other structures of this formula and put them higher, and DFT didn't calculate them, so one may still be lower."]}, "run_times": {"this_property": ["HSE06 single point with band energies (7 atoms, 196 k-points, bands at 2 k-points): 76 s on 16 vCPUs (Intel Xeon)."]}}